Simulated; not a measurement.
{"formula": "Ba2EuMoO6", "space_group": "Fm-3m", "property": "band gap", "method": {"name": "HSE06, without phonons or spin–orbit coupling", "program": "dft", "known_error": "We have no test on trivalent europium, whose empty 4f level may set the gap, and in our tests on three chalcogenides of divalent europium, whose gaps start from 4f levels, HSE06 was 1 to 1.5 eV narrower than the measured gap."}, "notes": ["The least direct gap is taken within one spin.", "HSE06's band edges were sought on its k-mesh, at points where the ground state's bands lie at or near their edges, and where its own levels pointed to a narrower gap. So a place that symmetry doesn't fix is usually taken from those bands, and is only rough.", "HSE06 with spin–orbit coupling isn't set up here for magnets.", "Spin–orbit coupling, which is left out, splits a partly filled f shell, and may change this gap markedly.", "Coordinates of k are in the reciprocal axes of the conventional cell.", "The remaining notes are on the crystal's structure and ground state.", "r²SCAN can make the volume of a compound of divalent Eu 5% too small. It also binds trivalent Eu too weakly, by about 0.6 eV for each Eu atom beyond its usual error, in our test against measurement.", "r²SCAN can choose the wrong magnetic order in a metal."], "caution": "Some of these results are doubtful; see the notes after them.", "structure": {"cell": {"a": 8.516}, "sites": [["Ba", "8c", 0.25, 0.25, 0.25], ["Eu", "4a", 0, 0, 0], ["Mo", "4b", 0.5, 0.5, 0.5], ["O", "24e", 0.272, 0, 0]], "relaxed_in": "r²SCAN", "starting_structure": "a calculated one from the Materials Project"}, "values": {"band_gap_eV": 0.46, "gap_type": "indirect, but nearly direct", "valence_top_at": "near k = (0.6, 0.6, 0.07)", "conduction_bottom_at": "near k = (0.51, 0.5, 0.14)", "least_direct_gap_eV": 0.47, "least_direct_gap_at": "near k = (0.58, 0.57, 0.07)", "band_gap_with_spin_orbit_eV": null}, "ground_state": {"method": "r²SCAN", "program": "dft", "energy_above_hull_meV_per_atom": 7, "band_gap_eV": 0.0, "magnetic_order": "ferromagnetic"}, "notes_on_the_results": {"notes": ["At their nearest, the two edges' k-points lie 0.11 Å⁻¹ apart.", "Both edges belong to the majority spin.", "HSE06's state is the lower of two that were found with the d or f orbitals filled differently, by 33 meV per atom.", "HSE06 can hold up moments and open a false gap in a compound of a 4d or 5d metal that is really a metal, as many ruthenates and molybdates are.", "The remaining notes are on the crystal's structure and ground state.", "The crystal lies 7 meV per atom above another structure of this formula, one built by analogy with a form of Ba₂GdMoO₆, in space group P-1.", "Its Eu has a moment of about 6 μB, which marks it as trivalent, or nearly so. The real trivalent ion has no moment in its ground state, since its orbital moment, which is left out here, cancels its spin. r²SCAN also puts its one empty majority-spin 4f level at or just above the Fermi level, which closes any real gap or makes it far too narrow.", "r²SCAN puts europium's filled 4f states too high, which often closes a gap, and then makes its magnetic order unreliable. In that functional the crystal's electrons nearly fill whole bands, so the real one may well be a semiconductor."]}, "run_times": {"this_property": ["HSE06 single point with band energies (10 atoms, 5×5×5 k-mesh, bands at 11 k-points, spin-polarised): 6.1 min on 16 vCPUs (Intel Xeon).", "PBEsol+U single point, 2 runs (10 atoms, 16 k-points, spin-polarised): 9 s each on 4 vCPUs (Intel Xeon).", "PBEsol+U search for the lowest filling of the orbitals (10 atoms, 16 k-points, spin-polarised, light settings): 2.4 min on 4 vCPUs (Intel Xeon).", "HSE06 single point with band energies, 3 runs (10 atoms, 5×5×5 k-mesh, spin-polarised): from 2.0 min (bands at 11 k-points) to 4.0 min (bands at 15 k-points) on 16 vCPUs, summing to 9.4 min.", "Together these used 4.3 vCPU-hours."]}}